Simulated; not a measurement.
{"formula": "Ag2CdGeS4", "space_group": "Pmn2_1", "property": "self-trapping of a carrier as a small polaron", "of": {"carrier": "electron"}, "method": {"name": "r²SCAN supercell at one k-point, searched from several distortions in PBEsol, with the carrier's self-interaction avoided by taking its energy from an orbital of the distorted, neutral cell and its forces from a run with a twentieth of it, and corrected for the cell's size", "program": "VASP 6.6.1, with our DFT code for the permittivities, and pydefect 0.10.1 for the correction", "known_error": "In 34 cases in oxides and halides, of which only three were free holes, it agreed with measurement on whether a carrier traps itself."}, "notes": ["A starting distortion around a single atom was calculated for Ge and Ag, and for no other element.", "Only a few of the crystal's bonds and sites were distorted, so a trap elsewhere isn't ruled out.", "The remaining notes are on the crystal's structure and ground state.", "r²SCAN puts Cu's and Ag's filled d levels too high, so such a compound's gap is typically 0.6 to 1.1 eV too narrow, and can close."], "caution": "Some of these results are doubtful; see the notes after them.", "structure": {"cell": {"a": 7.79, "b": 7.096, "c": 6.656}, "sites": [["Ag", "4b", 0.242, 0.1725, 0], ["Cd", "2a", 0, 0.3583, 0.4812], ["Ge", "2a", 0, 0.6734, 0.9847], ["S", "2a", 0, 0.3809, 0.8657], ["S", "2a", 0, 0.68, 0.319], ["S", "4b", 0.2317, 0.8308, 0.8778]], "relaxed_in": "r²SCAN", "starting_structure": "a calculated one from the Materials Project"}, "values": {"trapping_energy_eV": 0.0}, "ground_state": {"method": "r²SCAN", "program": "our DFT code", "energy_above_hull_meV_per_atom": 0, "magnetic_order": "none"}, "notes_on_the_results": {"notes": ["The supercell has 48 atoms, and its images lie 9.7 Å apart. In that cell, at one mean-value k-point, away from Γ, VASP relaxed two starting distortions with PBEsol, in which none bound the electron, and then the likeliest that hadn't stayed localised with r²SCAN. In r²SCAN, at that k-point, the undistorted cell's lowest empty orbital is 53% on S, 18% on Ag, 17% on Ge and 12% on Cd, counting only what lies within spheres about the atoms, which would miss much of it if it is s-like.", "No self-trapped electron was found. Held on and around one Ge (one with 4 S neighbours), it costs 0.8 eV more than a free one in PBEsol. From the likeliest other starting structure it spread too far to count as localised in both functionals, even when the forces that it exerts on the atoms were artificially increased. So the trapping energy is given as 0. A large polaron, wider than the cell, isn't ruled out.", "Another form of this crystal is 3 meV per atom lower, so this one may be unstable to a distortion that this supercell can't hold."]}, "run_times": {"this_property": ["Our DFT code, r²SCAN single point (16 atoms, 36 k-points): 12 s on 4 vCPUs (AMD EPYC).", "Our DFT code, r²SCAN DFPT Γ-point phonons, permittivity and Born charges with their ground state (16 atoms, 72 k-points, 294-point k-mesh for the density and further k-points of its own for the field's response): 6.5 min on 16 vCPUs (Intel Xeon).", "pydefect, finite-size charge corrections: 3 s on 4 vCPUs (Intel Xeon)."]}}